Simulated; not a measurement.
{"molecule": "CH2Br", "what": "The cross section and rate for the ionisation of bromomethyl radical by electrons, with its polarisability, in the gas", "formula": "CH2Br", "about": "Each species is calculated as one molecule in vacuum, in its lowest form found. Molecules are chosen to fill series, and some have never been made.", "series": ["The ions of MH2Br, in the gas", "The ions of CBrX2, in the gas", "The ions of CH2X, in the gas", "The ions of CHₙBr, in the gas", "The ions of CH₃₋ₙBrₙ, in the gas", "The ions of CH2Brₙ, in the gas"], "method": {"structure": "The lowest form found of the neutral, a doublet, from starts that the learned potential OrbMol-v2 proposed. It was relaxed in ωB97X-D3(BJ), in PySCF.", "cross_section": "The binary-encounter-Bethe (BEB) model of Kim and Rudd (Phys. Rev. A 50, 3954), a formula with no fitted constant, on the binding and kinetic energies of Hartree–Fock orbitals from PySCF 2.15.1. Those are in def2-TZVP. The level with the largest share (90%) of the orbital that ωB97X-D3(BJ)'s ion lacks is moved to ωB97M-V's vertical ionisation energy, as is any that lies above that, and the others keep Hartree–Fock's energies, which are often too deep. The rates depend strongly on those levels, so they're rougher than the peak. It's the total over all the ions that a collision gives, but leaves out excitation followed by autoionisation. Orbitals of like energies are listed together. Atoms beyond Ne have that basis uncontracted, and SBKJC core potentials, after Huo and Kim (Chem. Phys. Lett. 319, 576). Ionisation from those cores is left out.", "on_G₀W₀'s_levels": "The same sum, on ωB97X-D3(BJ)'s orbitals in that basis, with their binding energies from PySCF's G₀W₀ (density-fitted, by analytic continuation), and with no level moved. Each estimates a band of the photoelectron spectrum, without spin–orbit coupling, though beyond about 20 eV a real band often breaks up into satellites. Levels that DFT puts deeper than 40 eV only keep DFT's energies, and are marked so. A level's make-up is Löwdin's, in the free atoms' orbitals. Each spin has levels of its own, which only roughly stand for the ion's multiplets.", "dipole_and_polarisability": "ωB97M-V without its VV10 term, in PySCF, with all electrons in x2c-TZVPPall and diffuse functions. The polarisability is the electronic part alone, from the dipole in small static fields."}, "checks_against_measurements": ["On 13 measured peak cross sections of main-group molecules (etchants, CO2 and halides of Si, Ga, Ge and Sn), BEB on Hartree–Fock's levels is off by a mean of 1.54 Å² (20.6%), and it misses the limits that were set beforehand (20% in values, 50% in their differences, and 85% of those with the right sign). Its mean signed error is -9.8%, and its largest is 3.71 Å². Its differences between related molecules are 38% off, and 10 of the 11 that are clearly not zero have the right sign. On those 13, BEB on G₀W₀'s levels is off by 22.7%, and misses the limits too. On 7 more (alcohols, oxides of nitrogen and C2H2), which are too few to judge, the two are off by 12.5% and 20.6%, or 16.1% and 19.5% with a rough value for SiMe4.", "The rates, and the cross sections away from the peak, aren't checked.", "On 240 measured photoelectron bands up to 20 eV, of 50 small closed-shell molecules with no metal (matched in order), G₀W₀ is off by a mean of 0.24 eV (1.6%) and at most 1.0 eV, which passes the limit of 3% that was set beforehand. On 58 measured first bands of closed shells, many with heavy atoms, G₀W₀ is off by a mean of 0.15 eV (1.3%) and at most 0.5 eV, which passes the limit of 3% that was set beforehand. Radicals' aren't checked.", "On 16 measured polarisabilities (of hydrides, halides, three metallocenes and OsO4), ωB97M-V is off by a mean of 0.31 Å³ (3.6%), which passes the limit of 6% that was set beforehand, as do its trends. It had no case like this one, so this counts as unchecked."], "vertical_ionisation_energy_eV": {"ωB97M-V": 8.66, "PBE0-D3(BJ)": 8.81, "r²SCAN-D4": 8.86, "B2GP-PLYP-D3(BJ)": 8.65, "CCSD(T)": 8.62}, "Hartree–Fock_orbitals_[binding_eV,kinetic_eV,electrons]": [[9.6, 28.0, 1, "moved to the ionisation energy"], [11.2, 19.7, 2], [11.6, 17.5, 1], [13.8, 23.2, 1], [14.5, 24.1, 1], [14.9, 25.2, 1], [17.0, 25.4, 1], [17.4, 26.4, 1], [22.6, 30.5, 1], [24.4, 30.2, 1], [29.3, 16.8, 1], [30.0, 20.6, 1], [307.0, 436.0, 2]], "BEB_cross_section_Å²": {"10 eV": 0.137, "12 eV": 0.461, "15 eV": 1.35, "20 eV": 2.93, "30 eV": 4.99, "50 eV": 6.53, "70 eV": 6.72, "100 eV": 6.36, "200 eV": 4.85, "500 eV": 2.75, "1000 eV": 1.64}, "its_peak": {"eV": 66, "Å²": 6.73}, "BEB_rate_coefficient_for_Maxwellian_electrons_m³_per_s": {"kT = 2 eV": {"value": 2.6e-16, "with_the_methods'_highest_and_lowest_ionisation_energies": [2.4e-16, 2.6e-16]}, "kT = 3 eV": {"value": 1.8e-15, "with_the_methods'_highest_and_lowest_ionisation_energies": [1.8e-15, 1.9e-15]}, "kT = 5 eV": {"value": 1.1e-14, "with_the_methods'_highest_and_lowest_ionisation_energies": [1.1e-14, 1.1e-14]}, "kT = 10 eV": {"value": 5.2e-14, "with_the_methods'_highest_and_lowest_ionisation_energies": [5.1e-14, 5.2e-14]}}, "on_G₀W₀'s_levels": {"G₀W₀_levels_[binding_eV,kinetic_eV,electrons,make-up]": [[8.8, 30.3, 1, "62% C 2p, 37% Br 4p"], [11.0, 20.2, 2, "92% Br 4p"], [11.5, 18.0, 1, "86% Br 4p"], [12.6, 20.9, 1, "63% Br 4p, 36% C 2p"], [14.2, 24.9, 1, "51% Br 4p, 32% C 2p"], [14.5, 25.5, 1, "48% Br 4p, 34% C 2p"], [16.0, 25.6, 1, "57% C 2p, 32% H 1s"], [16.3, 26.3, 1, "59% C 2p, 31% H 1s"], [20.8, 32.0, 1, "38% C 2s, 30% H 1s"], [21.7, 32.5, 1, "38% C 2s, 26% H 1s"], [25.9, 18.0, 2, "68% Br 4s"], [281.0, 435.6, 2, "100% C 1s", "DFT's"]], "BEB_cross_section_Å²": {"10 eV": 0.114, "12 eV": 0.46, "15 eV": 1.43, "20 eV": 3.13, "30 eV": 5.36, "50 eV": 6.97, "70 eV": 7.14, "100 eV": 6.74, "200 eV": 5.11, "500 eV": 2.89, "1000 eV": 1.73}, "its_peak": {"eV": 65, "Å²": 7.15}, "BEB_rate_coefficient_for_Maxwellian_electrons_m³_per_s": {"kT = 2 eV": 2.6e-16, "kT = 3 eV": 1.9e-15, "kT = 5 eV": 1.2e-14, "kT = 10 eV": 5.5e-14}, "agreement": "Its first level, at 8.79 eV, is 1% above ωB97M-V's vertical ionisation energy without its spin–orbit shift. Its peak is 6% above that on Hartree–Fock's levels, and its rate at kT = 3 eV is 4% above theirs."}, "in_ωB97M-V": {"dipole_moment_D": 0.9, "mean_polarisability_Å³": 5.34}, "atoms_in_ωB97X-D3(BJ)_Å": "C 0.000 0.000 0.000; H -0.171 0.487 -0.947; H -0.769 -0.189 0.732; Br 1.714 -0.546 0.391", "run_times": ["ωB97X-D3(BJ) relaxations of a neutral species, with its vibrations, and its single points in four functionals and with spin–orbit coupling, and its ions at that structure, its Hartree–Fock orbitals and its dipole in small fields, in PySCF (4 atoms): 102 s on 4 vCPUs (AMD EPYC).", "ωB97X-D3(BJ) single points of a neutral and its cation, with the neutral's Hartree–Fock orbitals and G0W0 levels, in PySCF (4 atoms): 21 s on 4 vCPUs (AMD EPYC)."]}